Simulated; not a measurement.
{"formula": "RbInTe2", "space_group": "I4/mcm", "property": "effective masses", "method": {"name": "r²SCAN+rVV10 without spin–orbit coupling or phonons, as the bare bands' conductivity masses, averaged over each edge's carriers at 300 K", "program": "The DFT code and BoltzTraP2 26.3.1", "known_error": "In our tests against HSE06 with spin–orbit coupling, r²SCAN's mean masses were 8% off for the electrons of 12 semiconductors and 13% off for the holes of nine, which were mostly too light."}, "notes": ["A carrier's mass is the harmonic mean over directions.", "The distance to the next band is the least at one k-point, among the states within 0.1 eV of the edge.", "Spin–orbit coupling on its heavy atoms can change the masses markedly.", "Coordinates of k are in the reciprocal axes of the conventional cell.", "The remaining notes are on the crystal's structure and ground state.", "The gap in r²SCAN+rVV10 is typically 20 to 30% too narrow, by our tests.", "With spin–orbit coupling a gap in r²SCAN+rVV10 is usually too narrow, so it needn't be nearer the real one than the gap without."], "caution": "Some of these results are doubtful; see the notes after them.", "structure": {"cell": {"a": 8.817, "c": 7.39}, "sites": [["Rb", "4a", 0, 0, 0.25], ["In", "4b", 0, 0.5, 0.25], ["Te", "8h", 0.1717, 0.6717, 0]], "relaxed_in": "r²SCAN+rVV10", "starting_structure": "a calculated one from the Materials Project"}, "values": {"electron_mass_mₑ": 0.32, "electron_masses_by_direction_mₑ": {"in the ab plane": 0.35, "along c": 0.28}, "electron_density_of_states_mass_mₑ": 0.31, "effective_density_of_conduction_states_at_300_K_per_cm3": 4.4e+18, "conduction_bottom_at": "zone-boundary point k = (1, 0, 0)", "distance_to_the_next_conduction_band_eV": 1.8, "hole_mass_mₑ": 0.84, "hole_masses_by_direction_mₑ": {"in the ab plane": 0.75, "along c": 1.1}, "hole_density_of_states_mass_mₑ": 2.5, "effective_density_of_valence_states_at_300_K_per_cm3": 9.7e+19, "valence_top_at": "near k = (0.2, 0.2, 0)", "distance_to_the_next_valence_band_eV": 0.0}, "ground_state": {"method": "r²SCAN+rVV10", "program": "dft", "energy_above_hull_meV_per_atom": 0, "magnetic_order": "none"}, "notes_on_the_results": {"notes": ["With spin–orbit coupling the valence top is at Γ, so the holes' masses may differ from these."]}, "run_times": {"this_property": ["r²SCAN+rVV10 single point with band energies, 2 runs (8 atoms, 32 k-points): 6 s (bands at 1 k-point) and 12 s (bands at 27 k-points) on 4 vCPUs (AMD EPYC).", "r²SCAN+rVV10 single point with band energies, 5 runs (8 atoms, 32 k-points): from 10 s (bands at 154 k-points) to 18 s (bands at 320 k-points) on 16 vCPUs (AMD EPYC), summing to 69 s.", "BoltzTraP2, band interpolation and Boltzmann transport (8 atoms, 5 bands, 635 irreducible k-points): 17 s on 4 vCPUs (AMD EPYC).", "Together these used 21 vCPU-minutes."]}}